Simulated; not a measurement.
{"formula": "YbGa5", "space_group": "I4/mmm", "property": "relaxed structure and formation energy", "method": {"name": "r²SCAN", "program": "dft", "known_error": "On alloys and other crystals with few anions or none in our tests, it missed measured formation enthalpies by 0.05 eV per atom and volumes by 1.5% on average."}, "notes": ["A learned potential took the relaxation's first steps, and DFT finished it. No distortion of lower symmetry was looked for, except any that an order of spins or orbitals brings, so the crystal may be unstable against one.", "The values with spin–orbit coupling rest on a further run, with no atom moved. All the others leave it out.", "The hull is built from a list of measured and predicted phases of these elements, in the same method. Most of those were relaxed by a learned potential and then loosely by DFT, which in a few left the potential's cell as it was.", "The states at the Fermi level are averaged over about 0.1 eV.", "A label such as Ga1 counts that element's sites, in the structure's order.", "The formation energy is relative to fcc Yb and α-Ga.", "Our list of phases has no other structure of this formula, so none was compared.", "r²SCAN binds trivalent Yb too weakly, by about 0.6 eV for each Yb atom beyond its usual error, and divalent YbCl₂ by 0.4, in our tests against measurement. It also puts Yb's filled 4f levels too high, which narrows the gap of a compound of divalent Yb or closes it."], "structure": {"cell": {"a": 4.238, "c": 25.854}, "sites": [["Yb", "4e", 0, 0, 0.1472], ["Ga", "4d", 0, 0.5, 0.25], ["Ga", "4e", 0, 0, 0.3059], ["Ga", "4e", 0, 0, 0.3991], ["Ga", "8g", 0, 0.5, 0.0474]], "relaxed_in": "r²SCAN", "before_relaxation": {"source": "a calculated one from the Materials Project", "space_group": "I4/mmm", "cell": {"a": 4.321, "c": 26.113}, "sites": [["Yb", "4e", 0, 0, 0.15], ["Ga", "4d", 0, 0.5, 0.25], ["Ga", "4e", 0, 0, 0.3053], ["Ga", "4e", 0, 0, 0.3991], ["Ga", "8g", 0, 0.5, 0.0476]]}}, "values": {"formation_energy_eV_per_atom": -0.355, "energy_above_hull_meV_per_atom": 5, "cohesive_energy_eV_per_atom": 3.06, "band_gap_eV": 0.0, "states_at_fermi_level_per_eV_per_atom": 0.29, "unenhanced_sommerfeld_coefficient_mJ_per_K2_per_mol_of_atoms": 0.69, "density_g_per_cm3": 7.46, "volume_Å3_per_atom": 19.35, "magnetic_order": "none", "formation_energy_with_spin_orbit_eV_per_atom": -0.35, "band_gap_with_spin_orbit_eV": 0.0, "states_at_fermi_level_with_spin_orbit_per_eV_per_atom": 0.43, "dimensions_of_bonding": 3, "is_polar": false, "nearest_neighbours_Å": {"Ga–Ga": 2.41, "Yb–Ga": 3.23}, "neighbours": {"Yb": "16 Ga (8 at 3.23, 4 at 3.34 and 4 at 3.40 Å)", "Ga1": "8 Ga (4 at 2.56 and 4 at 3.00 Å) and 4 Yb at 3.40 Å [distorted cuboctahedron]", "Ga2": "5 Ga (1 at 2.41 and 4 at 2.56 Å) and 4 Yb at 3.23 Å", "Ga3": "5 Ga (1 at 2.41 and 4 at 2.53 Å) and 4 Yb at 3.23 Å", "Ga4": "7 Ga (1 at 2.45, 2 at 2.53 and 4 at 3.00 Å) and 2 Yb at 3.34 Å"}, "lowest_mixture_of_other_formulas": [{"formula": "YbGa6", "space_group": "P2/c", "share_of_atoms": 0.583, "formation_energy_eV_per_atom": -0.313, "structure_is_by_analogy": true}, {"formula": "YbGa4", "space_group": "C2/m", "share_of_atoms": 0.417, "formation_energy_eV_per_atom": -0.426, "structure_is_from": "the Materials Project"}], "energy_above_that_mixture_meV_per_atom": 5}, "notes_on_the_results": {"notes": ["The relaxed crystal is itself among the listed phases, one from the Materials Project, and the Materials Project or the COD lists a sample in its space group.", "No lower state came from starting with parallel or opposed spins.", "Its electrons could fill whole bands, but these overlap the next by at least 1.14 eV."]}, "run_times": {"relaxation_and_ground_state": ["r²SCAN single point, 7 runs (12 atoms): from 16 s (144 k-points, light settings) to 2.1 min (144 k-points, spin-polarised, light settings) on 4 vCPUs (AMD EPYC), summing to 6.4 min.", "r²SCAN single point, 4 runs (24 atoms, spin-polarised, light settings): from 45 s to 88 s (both of those: 72 k-points) on 16 vCPUs (AMD EPYC), summing to 4.6 min.", "r²SCAN relaxation, 2 runs (12 atoms, 5 steps): 34 s (144 k-points) and 63 s (400 k-points) on 16 vCPUs (AMD EPYC).", "r²SCAN single point with band energies (12 atoms, 243 k-points, bands at 106 k-points): 17 s on 16 vCPUs (AMD EPYC).", "r²SCAN single point with density of states (12 atoms, 147 k-points, 1,176-point k-mesh for the density of states): 12 s on 16 vCPUs (AMD EPYC).", "r²SCAN+SOC single point with density of states (12 atoms, 147 k-points, 1,176-point k-mesh for the density of states): 2.8 min on 16 vCPUs (AMD EPYC).", "Together these used 2.9 vCPU-hours."]}}